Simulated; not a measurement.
{"formula": "MgCl2", "space_group": "P-3m1", "property": "lattice thermal conductivity", "of": {"temperature_K": 300}, "method": {"name": "the phonons' Boltzmann equation with three-phonon, four-phonon and isotope scattering, and wave-like tunnelling between branches, on forces from r²SCAN+rVV10", "program": "The DFT code, phono3py 4.13 and FourPhonon 1.3, with our own scripts for the force constants", "known_error": "In our test of r²SCAN+rVV10 near 300 K on 14 crystals of layers or chains, and none of molecules, it was typically a factor of 1.4 from the measured value, and mostly too high."}, "notes": ["The conductivity is a mean over directions, for the perfect lattice as it is at 0 K, whether or not that survives to this temperature.", "The force constants were fitted to the forces in 96 randomly displaced supercells, with Born charges found by perturbation theory with r²SCAN.", "Across weak bonds the value is the least sure: in three layered crystals, other random supercells moved it by 11 to 24%, and the ratio of the best direction to the worst by up to 37%.", "The strongest bonds set the cubic forces' share, which says little of a loosely held atom.", "The carriers' medians are weighted by the heat that each mode carries, and that of the free path needn't be the product of the other two. These medians follow whichever modes still carry the heat, so more scattering can raise them.", "The carriers' speed along a direction is only its part that way, and the figures that name no direction are of the mean.", "Branches are counted from the lowest at each wavevector.", "The phonons' mesh has 5,733 wavevectors, and a listed mode's share of the heat is that of all its equivalent wavevectors together. The modes nearest Γ also stand for the longer waves that the mesh misses, so their shares, and those of the lowest frequencies, depend on the mesh.", "Tunnelling between branches is in the conductivity, and is left out of the shares of the heat and of the medians.", "The grains' walls are taken to scatter every phonon. The values by axis within one grain include tunnelling.", "Wavevectors q are in the reciprocal axes of the conventional cell.", "The remaining notes are on the crystal's structure and ground state.", "The gap of a halide in r²SCAN+rVV10 is typically 25 to 35% too narrow, by our tests."], "caution": "Some of these results are doubtful; see the notes after them.", "structure": {"cell": {"a": 3.622, "c": 5.83}, "sites": [["Mg", "1a", 0, 0, 0], ["Cl", "2d", "1/3", "2/3", 0.2347]], "relaxed_in": "r²SCAN+rVV10", "starting_structure": "a measured one from the Crystallography Open Database"}, "values": {"conductivity_W_per_m_K": 7.5, "conductivity_by_axis_W_per_m_K": {"a": 11, "b": 11, "c": 1.4}, "isotopically_pure_conductivity_W_per_m_K": 7.7, "conductivity_in_100_nm_grains_W_per_m_K": 5.8, "conductivity_by_axis_within_one_100_nm_grain_W_per_m_K": {"a": 8.2, "b": 8.2, "c": 0.91}, "frequency_below_which_heat_is_carried_in_100_nm_grains_cm-1": {"50%": 99, "90%": 187}, "percent_of_heat_by_the_lowest_three_branches_in_100_nm_grains": 86, "lattice_thermal_diffusivity_mm2_per_s": 4.4, "isochoric_heat_capacity_MJ_per_m3_K": 1.71, "heat_carriers": {"median_free_path_nm": 16, "median_speed_km_per_s": 3.1, "median_lifetime_ps": 4.4, "percent_of_heat_capacity_that_carries_half_the_heat": 5.4}, "heat_carriers_along_the_best_direction": {"median_speed_km_per_s": 2.6, "median_lifetime_ps": 4.2, "percent_of_heat_capacity_that_carries_half_the_heat": 3.6}, "heat_carriers_along_the_worst_direction": {"median_speed_km_per_s": 1.8, "median_lifetime_ps": 17, "percent_of_heat_capacity_that_carries_half_the_heat": 0.25}, "frequency_below_which_heat_is_carried_cm-1": {"50%": 86, "90%": 175}, "percent_of_heat_by_frequency_cm-1": {"0 to 25": 7, "25 to 50": 22, "50 to 75": 14, "75 to 100": 15, "100 to 125": 14, "125 to 150": 12, "150 to 175": 6, "175 to 200": 4, "200 to 225": 2, "over 225": 4}, "percent_of_heat_by_branch": {"1": 22, "2": 33, "3": 34, "4": 3, "5": 3, "6": 0, "7 to 9": 4}, "modes_that_carry_the_most_heat": [{"branch": 3, "at": "q = (1/21, 0, 0)", "equivalent_wavevectors": 6, "frequency_cm-1": 29, "speed_km_per_s": 5.6, "lifetime_ps": 48, "percent_of_heat": 2.7}, {"branch": 3, "at": "q = (1/21, 0, 1/13)", "equivalent_wavevectors": 6, "frequency_cm-1": 29, "speed_km_per_s": 5.4, "lifetime_ps": 53, "percent_of_heat": 2.3}, {"branch": 2, "at": "q = (1/21, 0, 0)", "equivalent_wavevectors": 6, "frequency_cm-1": 18, "speed_km_per_s": 3.5, "lifetime_ps": 72, "percent_of_heat": 1.5}, {"branch": 2, "at": "q = (0, 1/21, 1/13)", "equivalent_wavevectors": 6, "frequency_cm-1": 18, "speed_km_per_s": 3.2, "lifetime_ps": 80, "percent_of_heat": 1.2}, {"branch": 3, "at": "q = (0, 1/21, 1/13)", "equivalent_wavevectors": 6, "frequency_cm-1": 30, "speed_km_per_s": 5.4, "lifetime_ps": 28, "percent_of_heat": 1.2}, {"branch": 3, "at": "q = (1/21, 1/21, 1/13)", "equivalent_wavevectors": 12, "frequency_cm-1": 50, "speed_km_per_s": 5.4, "lifetime_ps": 13, "percent_of_heat": 0.9}, {"branch": 3, "at": "q = (0, 0, 1/13)", "equivalent_wavevectors": 2, "frequency_cm-1": 14, "speed_km_per_s": 3.2, "lifetime_ps": 150, "percent_of_heat": 0.8}, {"branch": 3, "at": "q = (1/21, 1/21, 2/13)", "equivalent_wavevectors": 12, "frequency_cm-1": 52, "speed_km_per_s": 5.1, "lifetime_ps": 12, "percent_of_heat": 0.7}], "heat_capacity_weighted_anharmonic_linewidth_percent_of_frequency": 2.1, "cubic_forces_at_classical_thermal_displacements_percent_of_harmonic": 20, "four_phonon_percent_of_heat_carrying_phonons_scattering": 8, "tunnelling_percent_of_conductivity": 1}, "ground_state": {"method": "r²SCAN+rVV10", "program": "dft", "energy_above_hull_meV_per_atom": 0, "magnetic_order": "none"}, "notes_on_the_results": {"notes": ["The conductivity would be 10% higher without four-phonon scattering, and 8% lower in the relaxation-time approximation.", "Our own correction for the longest sound waves, which phono3py's mesh samples poorly, gives 5% of the conductivity.", "By the fitted force constants, the lowest optical mode at Γ is 163 cm⁻¹, moving the atoms mostly perpendicular to c, with 100% of its kinetic energy on Cl; and the lowest mode of the waves that double the cell, at A, is 30 cm⁻¹, moving the atoms mostly perpendicular to c, with 74% of its kinetic energy on Cl and 26% on Mg. Under 40 cm⁻¹ the fit can be off by tens of cm⁻¹, and can hide a weak instability. A mode can be low because its atoms are heavy, so these shares needn't show which atom is held most loosely.", "A separate calculation of its harmonic spectrum, by frozen waves, found no imaginary mode at its own wavevectors."]}, "run_times": {"this_property": ["Drawing of randomly displaced supercells: 1 s on 4 vCPUs (AMD EPYC).", "r²SCAN+rVV10 single point, 92 runs: from 5 s (18 atoms, 2×2×2 k-mesh) to 18 s (30 atoms, 2×2×2 k-mesh) on 4 vCPUs (AMD EPYC), summing to 15 min.", "r²SCAN+rVV10 single point, 8 runs: from 3 s (27 atoms, 12 k-points) to 9 s (27 atoms, 20 k-points) on 16 vCPUs (AMD EPYC), summing to 50 s.", "r²SCAN DFPT permittivity and Born charges with their ground state (3 atoms, 196 k-points, further k-points of its own for the field's response): 12 s on 4 vCPUs (AMD EPYC).", "phono3py and FourPhonon, phonon Boltzmann transport with three-phonon scattering and randomly sampled four-phonon processes, after a fit of force constants to given forces (3 atoms, 5,733 three-phonon q-points): 5.3 min on 16 vCPUs (Intel Xeon).", "Together these used 2.7 vCPU-hours."]}}